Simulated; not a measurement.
{"formula": "Hf2CuIn", "space_group": "I4/mmm", "property": "relaxed structure and formation energy", "method": {"name": "r²SCAN", "program": "dft", "known_error": "On alloys and other crystals with few anions or none in our tests, it missed measured formation enthalpies by 0.05 eV per atom and volumes by 1.5% on average. Its competing phases and elements may have used any of our builds. Put on one zero, their energies agreed within 0.13 meV per atom in nine of ten, but about one magnetic run in fifty ended in another state."}, "notes": ["A learned potential took the relaxation's first steps, and DFT finished it. No distortion of lower symmetry was looked for, except any that an order of spins or orbitals brings, so the crystal may be unstable against one.", "The values with spin–orbit coupling rest on a further run, with no atom moved. All the others leave it out.", "The hull is built from a list of measured and predicted phases of these elements, in the same method. Most of those were relaxed by a learned potential and then loosely by DFT, which in a few left the potential's cell as it was.", "In our tests the cohesive energies of 22 transition metals missed by 0.4 eV per atom on average, and a compound carries its elements' errors in proportion.", "The states at the Fermi level are averaged over about 0.1 eV.", "A label such as Hf1 counts that element's sites, in the structure's order.", "The formation energy is relative to hcp Hf, fcc Cu and tetragonal In.", "Our list of phases has no other structure of this formula, so none was compared."], "values": {"formation_energy_eV_per_atom": -0.199, "energy_above_hull_meV_per_atom": 61, "cohesive_energy_eV_per_atom": 4.95, "band_gap_eV": 0.0, "states_at_fermi_level_per_eV_per_atom": 0.54, "unenhanced_sommerfeld_coefficient_mJ_per_K2_per_mol_of_atoms": 1.26, "density_g_per_cm3": 11.76, "volume_Å3_per_atom": 18.89, "magnetic_order": "none", "formation_energy_with_spin_orbit_eV_per_atom": -0.199, "band_gap_with_spin_orbit_eV": 0.0, "states_at_fermi_level_with_spin_orbit_per_eV_per_atom": 0.54, "dimensions_of_bonding": 3, "is_polar": false, "nearest_neighbours_Å": {"Hf–Cu": 2.74, "Cu–In": 2.76, "Hf–In": 3.12}, "neighbours": {"Hf1": "4 In at 3.12 Å and 8 Hf (4 at 3.13 and 4 at 3.15 Å) [cuboctahedron]", "Hf2": "4 Cu at 2.74 Å, 5 In (4 at 3.13 and 1 at 3.27 Å) and 4 Hf at 3.15 Å", "Cu": "4 Hf at 2.74 Å, 4 In at 2.76 Å and 4 Cu at 3.13 Å [distorted cuboctahedron]", "In": "4 Cu at 2.76 Å and 9 Hf (4 at 3.12, 4 at 3.13 and 1 at 3.27 Å)"}, "lowest_mixture_of_other_formulas": [{"formula": "Hf2Cu2In", "space_group": "P4_2/mnm", "share_of_atoms": 0.625, "formation_energy_eV_per_atom": -0.283, "structure_is_from": "the Materials Project"}, {"formula": "Hf2In", "space_group": "I4/mmm", "share_of_atoms": 0.375, "formation_energy_eV_per_atom": -0.22, "structure_is_by_analogy": true}], "energy_above_that_mixture_meV_per_atom": 61}, "structure": {"cell": {"a": 4.425, "c": 15.435}, "sites": [["Hf", "4c", 0, 0.5, 0], ["Hf", "4e", 0, 0, 0.145], ["Cu", "4d", 0, 0.5, 0.25], ["In", "4e", 0, 0, 0.3571]], "relaxed_in": "r²SCAN", "before_relaxation": {"source": "a calculated one from the Alexandria database", "space_group": "I4/mmm", "cell": {"a": 4.446, "c": 15.585}, "sites": [["Hf", "4c", 0, 0.5, 0], ["Hf", "4e", 0, 0, 0.1433], ["Cu", "4d", 0, 0.5, 0.25], ["In", "4e", 0, 0, 0.3575]]}}, "notes_on_the_results": {"notes": ["No lower state came from starting with parallel or opposed spins. The first, coarse run had moments, which died in the relaxation."]}, "run_times": {"relaxation_and_ground_state": ["The learned potential PET-MAD, first guess at the structure, which DFT may not use (8 atoms): 9 s on 4 vCPUs (Intel Xeon).", "r²SCAN single point, 12 runs: from 9 s (8 atoms, 256 k-points, light settings) to 46 s (16 atoms, 128 k-points, spin-polarised, light settings) on 4 vCPUs (Intel Xeon), summing to 4.8 min.", "r²SCAN relaxation, 2 runs (8 atoms, 243 k-points, spin-polarised, 5 steps): 21 to 23 s each on 16 vCPUs (Intel Xeon).", "r²SCAN single point with band energies (8 atoms, 400 k-points, bands at 172 k-points): 12 s on 16 vCPUs (Intel Xeon).", "r²SCAN single point with density of states (8 atoms, 147 k-points, 1,176-point k-mesh for the density of states): 17 s on 4 vCPUs (Intel Xeon).", "r²SCAN+SOC single point with density of states (8 atoms, 147 k-points, 1,176-point k-mesh for the density of states): 29 s on 16 vCPUs (Intel Xeon).", "Together these used 43 vCPU-minutes."]}}